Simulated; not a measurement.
{"formula": "Ca2RhAu3Ge4", "space_group": "P-4m2", "property": "orbital make-up of the electronic states", "method": {"name": "r²SCAN, with Löwdin's projections of the states", "program": "our DFT code", "known_error": "In our tests on 61 crystals, our DFT code and VASP agreed within 0.05 eV on a centre and 1 point on a share nine times in ten, but another choice of orbitals often changes a share by 10 to 60% of itself, and typically moves a centre by 0.1 eV, or by 0.3 for an early metal's d and 0.7 for a metal's p."}, "notes": ["Our DFT code projects the states on free atoms' orbitals, made orthogonal by Löwdin's method, and our own script averages over energy, so counts and shares are approximate.", "A shell's centre is the mean energy of the middle 80% of its filled states, over all its element's atoms, and its marks are the means around their 10% and 90% points. Its count includes its share of the bonds, so a formally empty shell has one too.", "Energies are from the Fermi level, and states are counted down to −12 eV, or −17 for Ge 4s and Ge 4p. A shell may have gaps between its marks, so its centre is a mean and needn't be a level. Weight in a distant band can pull a mark far out, and the centre too.", "Densities of states are of both spins, and are converged to about 5%, except beside narrow peaks and in dips. Those at the Fermi level are averaged over about 0.1 eV, so beside a steep edge they take in its tail.", "The rest of the states lies in shells that aren't named, such as most elements' outer s, or in no orbital, as between the atoms. Most metals' empty p shells aren't projected on, so their neighbours' counts and shares take in part of that weight.", "The empty d shell of Ca is projected on for the shares, and not for the counts.", "The d shell of Ca is wide enough to take in part of the neighbours' states, so its weight at the Fermi level can be too high.", "These states are calculated without spin–orbit coupling, which would split Au 5d."], "values": {"filled_shells": {"Rh 4d": {"electrons_per_atom": 8.5, "centre_eV": -2.53, "lower_mark_eV": -4.5, "upper_mark_eV": -0.8}, "Au 5d": {"electrons_per_atom": 9.6, "centre_eV": -5.51, "lower_mark_eV": -6.7, "upper_mark_eV": -3.7}, "Ge 4s": {"electrons_per_atom": 1.6, "centre_eV": -8.82, "lower_mark_eV": -11.1, "upper_mark_eV": -2.6}, "Ge 4p": {"electrons_per_atom": 3.1, "centre_eV": -3.6, "lower_mark_eV": -7.0, "upper_mark_eV": -0.6}}, "states_at_the_fermi_level_per_eV_per_atom": 0.51, "mean_states_per_eV_per_atom_in_ranges_from_the_fermi_level": {"−1.5 to 0 eV": 0.44, "−0.3 to 0 eV": 0.54, "0 to 0.3 eV": 0.47, "0 to 1.5 eV": 0.36}, "shares_at_the_fermi_level_percent": {"Ge 4p": 38, "Rh 4d": 24, "Ca 3d": 14, "Au 5d": 9, "Ge 4s": 6, "the rest": 10}, "states_at_the_fermi_level_per_eV_per_atom_of_its_element": {"Ca 3d": 0.36, "Rh 4d": 1.22, "Au 5d": 0.15, "Ge 4s": 0.077, "Ge 4p": 0.49}}, "structure": {"cell": {"a": 4.258, "c": 10.912}, "sites": [["Ca", "2g", 0, 0.5, 0.2415], ["Rh", "1a", 0, 0, 0], ["Au", "1b", 0.5, 0.5, 0], ["Au", "2g", 0, 0.5, 0.6459], ["Ge", "1c", 0.5, 0.5, 0.5], ["Ge", "1d", 0, 0, 0.5], ["Ge", "2g", 0, 0.5, 0.8744]], "relaxed_in": "r²SCAN", "starting_structure": "a calculated one from the Alexandria database"}, "ground_state": {"method": "r²SCAN", "program": "our DFT code", "energy_above_hull_meV_per_atom": 93, "magnetic_order": "none"}, "notes_on_the_results": {"notes": ["Within 1.5 eV of the Fermi level the density of states, per eV and atom and averaged over about 0.1 eV, is highest (0.56) at −0.10 eV. Within 1.5 eV of the Fermi level it is lowest (0.14) at the upper end of that range."]}, "run_times": {"this_property": ["Our DFT code, r²SCAN single point with density of states, 2 runs (10 atoms, 256 k-points, 1,536-point k-mesh for the density of states): 27 to 52 s each on 16 vCPUs.", "Of these, the runs added for the analysis of the shells (methods run: r²SCAN) used 14 vCPU-minutes.", "Of these, the runs added for the analysis of the Fermi level (methods run: r²SCAN) used 7.2 vCPU-minutes.", "A calculation may also rest on runs that weren't added for it."]}}